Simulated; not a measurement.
{"formula": "InSe", "space_group": "R3m", "property": "a dopant's or impurity's charge states, levels and formation energy", "of": {"defect": "interstitial C"}, "series": ["Guests between the atoms in InSe (R3m)", "C between the atoms in different crystals"], "results": {"r²SCAN+rVV10": {"method": {"name": "r²SCAN+rVV10 supercell at one k-point, searched from several starting structures in PBEsol, with more supplied afterwards, corrected for its size, and set against HSE06's band edges, with the energies of the states that are stable or nearly so from a larger supercell of 128 atoms at four k-points", "program": "VASP 6.6.1 for the supercells and the alignment of the band edges, and our DFT code for the host's permittivities, gap in HSE06 and competing phases, with our own scripts for the search, the relaxations and the size correction", "known_error": "As it's run here, against 10 measured levels of interstitials (all in Si or Ge), this method was 0.08 eV off on average, or 7% of the gap (18% at worst), where guessing mid-gap is 27% off. Any that it didn't find in the gap (2) count as at its edge. That passed our mark. The tests of the method as it's run here weren't blind: the calculation, and our rules for which values count, were refined after results on those cases had been seen, though nothing was fitted to them. Formation energies were checked only for 8 interstitial 3d metals in Si, and were 0.43 eV (16%) from measured ones on average, and mostly too low.", "formation_energies": "They are VASP's, all shifted by under 0.01 eV, which is our DFT code's difference from it on single points at a charge of 0, each with its own elements. That is because VASP's PAW files here are lighter."}, "values": {"host_band_gap_in_HSE06_eV": 1.16, "stable_charges": [0, -1], "transition_levels": [{"charges": "0/-1", "above_valence_band_eV": 1.0, "below_conduction_band_eV": 0.15}], "formation_energy_with_fermi_level_at_valence_band_top_eV": {"+2": 5.11, "+1": 4.48, "0": 4.19, "-1": 5.2, "-2": 6.75}, "formation_energy_with_fermi_level_in_mid_gap_eV": 4.19, "growth_for_these_energies": {"favours_the_defect": "most", "chemical_potentials_from_elements_at_0_K_eV": {"C": 0.0}, "in_equilibrium_with": ["elemental C"]}, "unpaired_electrons": {"0": 0, "-1": 1}, "capture_of_a_carrier": {"check_of_the_relaxation_energy": {"method": "r²SCAN+rVV10 in VASP, on its own structures, corrected for each cell's size", "in_the_first_supercell_at_one_k_point_eV": 0.65, "in_128_atoms_with_four_k_points_eV": 0.68}, "charge_before": -1, "captures": "hole", "zero_phonon_line_eV": 1.0, "relaxation_energy_eV": 0.65, "mean_phonon_energy_meV": null, "huang_rhys_factor": null, "classical_barrier_to_nonradiative_capture_eV": null, "emission_peak_if_radiative_eV": null, "emission_width_at_300_K_eV": null}}, "bader_charges": {"method": "Bader's partition of r²SCAN+rVV10's density in our DFT code, on VASP's structures and spins, in units of e. They are usually much smaller than formal charges.", "by_the_cell's_charge": {"0": {"guest": -1.08, "nearest_neighbours": [{"element": "In", "count": 3, "mean_charge": 0.98, "in_the_perfect_crystal": 0.77}, {"element": "Se", "count": 1, "mean_charge": -0.5, "in_the_perfect_crystal": -0.77}]}, "−1": {"guest": -1.18, "nearest_neighbours": [{"element": "In", "count": 3, "mean_charge": 0.82, "in_the_perfect_crystal": 0.77}, {"element": "Se", "count": 1, "mean_charge": -0.02, "in_the_perfect_crystal": -0.77}]}}}, "second_code": {"method": "Our DFT code repeated the stable states in r²SCAN+rVV10 as single points on VASP's structures and spins, with its own PAW files and its own energies of the elements. It then searched each for a lower electronic state, with the spin free and the atoms held. The structures, the band edges, any change in a larger supercell and any hydrogen-like estimate are taken from the first calculation, so those aren't checked.", "levels_above_valence_band": {"(0/−1)": {"VASP_eV": 1.0, "dft_eV": 1.03, "difference_as_percent_of_the_gap": 2.2}}, "formation_energy_from_the_elements_in_mid_gap": {"VASP_eV": 4.2, "dft_eV": 4.19, "difference_as_percent": -0.1}, "search_by_charge": {"0": "It found no state more than 0.05 eV lower.", "−1": "It found no state more than 0.05 eV lower."}}}, "HSE06": {"method": {"name": "HSE06 supercell at one k-point, with the atoms relaxed from where r²SCAN+rVV10 left them after a search in PBEsol, and from the structures that were supplied afterwards, and corrected for its size, with r²SCAN+rVV10's changes of energy in a larger supercell of 128 atoms at four k-points", "program": "Our DFT code, after the semilocal runs in VASP 6.6.1, with our own scripts for the search, the relaxations and the size correction", "known_error": "As it's run here, against 9 measured levels of interstitials (all in Si or Ge), this method was 0.13 eV off on average, or 12% of the gap (28% at worst), where guessing mid-gap is 26% off. Any that it didn't find in the gap (2) count as at its edge. That missed our pass mark, since it lacked over a fifth of the levels. It gave no value for 1 more. The tests of the method as it's run here weren't blind: the calculation, and our rules for which values count, were refined after results on those cases had been seen, though nothing was fitted to them."}, "values": {"host_band_gap_eV": 1.15, "stable_charges": [0, -1], "transition_levels": [{"charges": "0/-1", "above_valence_band_eV": 1.1, "below_conduction_band_eV": 0.04}]}}, "DD-RSH-CAM": {"method": {"name": "DD-RSH-CAM supercell at one k-point, with the atoms relaxed from where r²SCAN+rVV10 left them after a search in PBEsol, and from the structures that were supplied afterwards, and corrected for its size, with r²SCAN+rVV10's changes of energy in a larger supercell of 128 atoms at four k-points", "program": "Our DFT code, after the semilocal runs in VASP 6.6.1, with our own scripts for the search, the relaxations and the size correction", "known_error": "As it's run here, against 9 measured levels of interstitials (all in Si or Ge), this method was 0.23 eV off on average, or 20% of the gap (54% at worst), and mostly too high, where guessing mid-gap is 26% off. Any that it didn't find in the gap (2) count as at its edge. That missed our pass mark, since it lacked over a fifth of the levels. It gave no value for 1 more. The tests of the method as it's run here weren't blind: the calculation, and our rules for which values count, were refined after results on those cases had been seen, though nothing was fitted to them."}, "values": {"host_band_gap_eV": 1.45, "stable_charges": [0, -1], "transition_levels": [{"charges": "0/-1", "above_valence_band_eV": 1.3, "below_conduction_band_eV": 0.15}]}}}, "agreement": "The functionals r²SCAN+rVV10, HSE06 and DD-RSH-CAM agree that this defect can turn negative (an acceptor level), and that it is stable at a charge of 0 and −1. A level counts here however deep it is, and needn't dope the crystal. The one level that can be compared is (0/−1): r²SCAN+rVV10, HSE06 and DD-RSH-CAM put it 86%, 96% and 90% of the way up their gaps, and differ by 10% of the gap. These results aren't independent: they share the structures that were supplied, the hybrids otherwise start from r²SCAN+rVV10's structures and spins, or from each other's, and try no other charge, and r²SCAN+rVV10 takes HSE06's band edges.", "formation_energy_from_the_elements_in_mid_gap": {"about": "The guest comes from its element at 0 K, and any atom that it replaces returns to its own, so no compound limits their chemical potentials. The Fermi level is in the middle of HSE06's gap, and each method has its own lowest charge there. The elements have r²SCAN's structures and magnetic orders in each method, but for weak moments and moves worth under 0.05 eV, and any change that r²SCAN found in a larger supercell is added in each. Unless it's noted otherwise, the r²SCAN and rev-vdW-DF2 values are VASP's, shifted by our DFT code's difference from it on single points in r²SCAN. The HSE06 value comes from the same code and supercells as its levels, with no dispersion forces. The rev-vdW-DF2 value comes from single points in VASP on r²SCAN's structures and spins, at each charge within 0.5 eV of the lowest in r²SCAN. HSE06's and rev-vdW-DF2's formation energies haven't been checked against measurements.", "r²SCAN+rVV10": {"program": "VASP, shifted towards our DFT code", "charge": 0, "energy_eV": 4.19}, "HSE06": {"program": "our DFT code", "charge": 0, "energy_eV": 4.38, "by_charge_with_fermi_level_at_valence_band_top_eV": {"0": 4.38, "−1": 5.48}}, "rev-vdW-DF2": {"program": "VASP, shifted towards our DFT code", "charge": 0, "energy_eV": 4.01}, "agreement": {"on_the_sign": "they agree", "spread_eV": 0.37, "spread_as_percent_of_the_mean_size": 9}}, "explaining_quantities": {"about": "These are for the first supercell, and the charges that came out stable, except those whose energy is only an estimate. Each functional relaxes from the last one's structure, and stops once it's predicted to gain under 8 meV more (16 in r²SCAN, after its first step), so distances may be a few hundredths of an Å off its own minimum, or still the last one's. One k-point can split bonds that should be equal, by as much as 6% for a soft centre in a narrow gap, and so a splitting of that size doesn't show a real distortion. A guest's move off its site may be false too. Orbitals are Kohn–Sham ones at the supercell's one k-point, which misses the band edges, and count from that functional's own valence-band top with no correction for the cell's charge, so they aren't transition levels. The nearest atoms needn't all be bonded.", "host_band_edges_on_r²SCAN+rVV10's_structure_with_the_mean_potentials_aligned": {"r²SCAN+rVV10": {"valence_band_top_eV": 0.0, "conduction_band_bottom_eV": 0.79}, "HSE06": {"valence_band_top_eV": -0.2, "conduction_band_bottom_eV": 0.96}}, "host_static_permittivity_in_r²SCAN_principal_values": [7.6, 10.7, 10.7], "r²SCAN+rVV10": {"moments_and_shares": "within VASP's atomic spheres", "by_charge": {"0": {"nearest_atoms_Å": {"Se": [2.02], "In": [2.21, 2.24, 2.25]}, "largest_move_of_a_host_atom_Å": 2.98, "the_cell's_moment_μB": 0, "highest_filled_orbital": {"eV": -0.12, "percent_on_the_guest": 2}, "lowest_empty_orbital": {"eV": 1.3, "percent_on_the_guest": 6}}, "-1": {"nearest_atoms_Å": {"Se": [1.87], "In": [2.21, 2.23, 2.26]}, "largest_move_of_a_host_atom_Å": 1.23, "the_cell's_moment_μB": 1, "moment_on_the_guest_μB": 0.07, "highest_filled_orbital": {"eV": 0.37, "percent_on_the_guest": 9}, "lowest_empty_orbital": {"eV": 0.97, "percent_on_the_guest": 6}}}}, "HSE06": {"moments_and_shares": "Hirshfeld's and Voronoi's, in our DFT code", "by_charge": {"0": {"nearest_atoms_Å": {"Se": [2.02], "In": [2.2, 2.24, 2.25]}, "largest_move_of_a_host_atom_Å": 2.97, "the_cell's_moment_μB": 0, "highest_filled_orbital": {"eV": -0.14, "percent_on_the_guest": 2}, "lowest_empty_orbital": {"eV": 1.7, "percent_on_the_guest": 5}}, "-1": {"nearest_atoms_Å": {"Se": [1.85], "In": [2.21, 2.22, 2.25]}, "largest_move_of_a_host_atom_Å": 1.23, "the_cell's_moment_μB": 1, "moment_on_the_guest_μB": 0.11, "highest_filled_orbital": {"eV": 0.34, "percent_on_the_guest": 13}, "lowest_empty_orbital": {"eV": 1.46, "percent_on_the_guest": 9}}}}, "DD-RSH-CAM": {"moments_and_shares": "Hirshfeld's and Voronoi's, in our DFT code", "by_charge": {"0": {"nearest_atoms_Å": {"Se": [2.02], "In": [2.21, 2.24, 2.25]}, "largest_move_of_a_host_atom_Å": 2.97, "the_cell's_moment_μB": 0, "highest_filled_orbital": {"eV": -0.17, "percent_on_the_guest": 2}, "lowest_empty_orbital": {"eV": 1.97, "percent_on_the_guest": 5}}, "-1": {"nearest_atoms_Å": {"Se": [1.86], "In": [2.21, 2.22, 2.25]}, "largest_move_of_a_host_atom_Å": 1.22, "the_cell's_moment_μB": 1, "moment_on_the_guest_μB": 0.12, "highest_filled_orbital": {"eV": 0.33, "percent_on_the_guest": 13}, "lowest_empty_orbital": {"eV": 1.73, "percent_on_the_guest": 9}}}}}, "structure": {"host": {"relaxed_in": "r²SCAN+rVV10", "relaxed_by": "our DFT code", "cell": {"a": 4.019, "c": 25.252}, "sites": [["In", "3a", 0, 0, 0], ["In", "3a", 0, 0, 0.1103], ["Se", "3a", 0, 0, 0.2832], ["Se", "3a", 0, 0, 0.4938]], "starting_structure": "a calculated one from the Materials Project"}, "defect_in_r²SCAN+rVV10": {"supercell_vectors_Å": [[-8.038, 2.32, -8.417], [-2.01, -8.122, -8.417], [-10.048, 1.16, 8.417]], "the_16_nearest_atoms_from_the_guest_by_charge_Å": {"0": [["Se", 1.46, 0.09, -1.39], ["In", 1.45, 0.94, 1.38], ["In", -1.94, 1.02, -0.47], ["In", -0.39, -2.2, -0.24], ["In", -0.42, -2.34, -3.07], ["Se", 1.65, -3.52, 0.89], ["Se", 3.89, -0.18, 1.32], ["Se", 1.69, 3.58, 1.13], ["Se", -2.31, 3.31, 0.88], ["In", -2.38, 1.1, -3.23], ["In", 1.4, 1.03, -3.8], ["Se", -4.11, -0.03, 0.82], ["In", 3.64, -2.26, -0.3], ["Se", -2.35, -3.52, 1.0], ["In", -0.31, 4.53, -0.32], ["Se", 1.6, 1.08, 4.16]], "-1": [["Se", 0.23, -0.33, 1.83], ["In", -1.84, 1.05, -0.64], ["In", 1.85, 1.0, -0.72], ["In", 0.02, -2.12, -0.76], ["Se", 1.95, 3.34, 0.64], ["Se", -1.92, -3.41, 0.59], ["Se", 1.94, -3.42, 0.62], ["Se", 3.93, -0.01, 0.65], ["Se", -3.94, -0.01, 0.66], ["Se", -2.0, 3.41, 0.63], ["In", -2.04, 1.15, -3.42], ["In", 2.01, 1.12, -3.49], ["In", -0.01, -2.34, -3.52], ["Se", -2.02, 1.12, 3.79], ["Se", 2.06, 1.17, 3.85], ["In", -0.01, 4.6, -0.62]]}}}, "notes": {"on all the methods": ["Charges from +4 to −2 were calculated, in a supercell of 48 atoms whose images lie 11.9 Å apart. There, at one mean-value k-point, away from Γ, VASP relaxed 137 defect structures with PBEsol, and then, with r²SCAN+rVV10, the best at each charge that the defect held. A relaxation stops, often at its first step in the second functional, once it is predicted to gain under 4 meV more in the first or 8 meV in the second (16 after its first step), and that gain is counted. One that runs out of steps may have up to 50 meV left. The size correction (after Kumagai and Oba) uses a static permittivity of 7.6 to 10.7 by axis. Of the structures in PBEsol, 60 began from random places, at charges of +2, +1, 0, −1 and −2, and four of these came to no usable end. Where PBEsol left other forms near the best there, the lowest few were relaxed in r²SCAN+rVV10 too. Last, ten in PBEsol began from the best structure of a nearby charge. That stage, with its finds carried to nearby charges, lowered the first supercell's own state by 0.18 eV at +1, 0.06 eV at 0, 0.14 eV at −1 and 0.23 eV at −2. After all that, two more structures were supplied, since other runs of ours suggested a lower state or a further stable charge. At +1 and 0 there were two that we had reached by relaxations, at this charge or others, from a starting structure with the guest in a host atom's place and that atom beside it. Each was relaxed in r²SCAN+rVV10 in the first supercell and, if it was sound there, in the larger one, which decides. That lowered r²SCAN+rVV10's own state by 0.54 eV at 0. At +1 it came to no usable end in r²SCAN+rVV10. Each form that we had reached so was also tried in PBEsol at any nearby charge where it seemed promising, and only the best were supplied.", "At a charge of +4 at least one starting structure didn't settle, or moved atoms too far out for this cell, and is left out.", "But for what was supplied, only its likeliest places and some random ones were calculated, so a lower one may have been missed.", "A guest that takes a host atom's site, and leaves that atom between the others, can count as this defect too, but the search often misses such forms. The values aren't compared with those of the two as separate defects, which may cost less.", "Only the nearest neighbours are listed, so longer bonds may be left out.", "Every value leaves out spin–orbit coupling, which in r²SCAN+rVV10 narrows the host's gap by 0.02 eV (3%).", "The host was relaxed with its symmetry kept. On a coarser k-mesh that both codes took, VASP's gap with the supercell's PAW files differs from our DFT code's in HSE06 by −0.017 eV (−1.5%), and in DD-RSH-CAM by −0.008 eV (−0.5%).", "DD-RSH-CAM's share of exact exchange comes from the electronic permittivity in r²SCAN, and wasn't made self-consistent. Fitted to the screening in the random-phase approximation on r²SCAN's bands, its inverse range is 1.18 Å⁻¹.", "The search can still miss a lower structure. In 91 settled defects of a random sample, twelve further random starting structures at each charge that they held lowered the least energy at some Fermi level by over 0.1 eV in 11, in r²SCAN's first supercell. The median of those falls was 0.4 eV (17% of the gap), and the largest 1.9 eV. Counting unstable charges too, 27 of 424 states fell by over 0.1 eV. This record's values include no such further random structures.", "At a charge of +1, 0, −1 and −2, the stage with random starts replaced the search's earlier state, for a gain of under 0.5 eV. That earlier state didn't go on to any larger supercell or hybrid, where it could be the lower. ", "To scale any error here, 0.1 eV is 8.7% of this crystal's gap in HSE06. The tests and other runs of ours that the methods' notes cite mostly used earlier builds of the programs."], "on r²SCAN+rVV10": ["Aligned by the mean electrostatic potential, HSE06's valence-band top lies 0.20 eV below r²SCAN+rVV10's, and its conduction-band bottom 0.17 eV above r²SCAN+rVV10's, whose gap is 0.79 eV with the supercell's settings. Unless it is said below, a deep level stays put while those edges move, so its depth changes by that edge's shift.", "With r²SCAN+rVV10, VASP also relaxed the states that are stable or nearly so in a larger supercell, of 128 atoms whose images lie 16.1 Å apart, and corrected them likewise. That changed their energies by +0.01 eV at +1, +0.07 eV at 0, +0.03 eV at −1 and +0.15 eV at −2. In that cell they and the perfect crystal were last relaxed with four k-points in place of one, which by itself changed their energies by up to 0.02 eV. The results include those changes, while the structures and the relaxation that follows a capture are the first cell's. Any other charge takes the change of the nearest one that was repeated. Counting from the valence-band top, the first cell alone gave (0/−1) at 1.05 eV.", "No positive state was found to be stable in the gap (though the crossing (+1/0) lies only 0.28 eV inside the valence band).", "At a charge of 0, it has 1 Se at 2.02 Å and 3 In at 2.21 to 2.25 Å, and one Se atom has moved 3.0 Å off its site. At a charge of −1, with one unpaired electron and 55% of the atoms' spin on one Se, it has 1 Se at 1.87 Å and 3 In at 2.21 to 2.26 Å, and one Se atom has moved 1.2 Å away from it.", "At a charge of −2 it or the atoms near it can rearrange, but the best such structure that was found misses being stable by 0.40 eV where it comes nearest: it has 4 In at 2.15 to 2.32 Å, and 2 In atoms have moved 0.8 Å towards it.", "At a charge of −1 the defect can capture a hole from the valence-band top, which frees 1.00 eV. The atoms then rearrange, by 39.5 amu^½ Å in mass-weighted distance, and give 0.65 eV to phonons, so the emission peaks at 0.36 eV. Of that relaxation, 0.05 eV is the correction for the cell's size, mostly for the ions' polarisation beyond it. The motion and its forces are only those within the cell. An atom moves by 1.5 Å or more, even to the nearest copy of the final structure. Any error in HSE06's gap passes into these energies. So this capture's relaxation may include a step from one well to another, which one pair of parabolas doesn't describe, and no phonon energy, Huang–Rhys factor, barrier or width is given. By these energies so much of what the capture frees goes to phonons that it would hardly give light, so its peak is only for information. In our tests of an earlier version of this method in GaN, emission peaks were 0.15 to 0.9 eV too low, or 4 to 26% of its gap.", "With the Fermi level at the valence-band top, the formation energy is 7.05 eV at a charge of +4 and 6.55 eV at +3. By these runs those charges are never stable, and in a larger cell the defect may not keep them.", "The level (0/−1) lies inside r²SCAN's own conduction band, and would leave the gap if it moved with that edge to HSE06's.", "The chemical potentials rest on energies at 0 K in r²SCAN+rVV10, by our DFT code, of the elements, the host and any competing phases, each relaxed within its symmetry and searched for lower magnetic states in small cells. Those phases were picked from lists of known and predicted crystals by earlier calculations and learned potentials' estimates, so one may have been missed. Unmeasured cells that seem to be only the host with a little of the guest weren't counted."], "on HSE06": ["Our DFT code then relaxed the perfect cell and nine of the defect's structures in HSE06, on the same lattice but without dispersion forces. The perfect cell's atoms moved by up to 0.03 Å, which gained 0.04 eV, and the defect's structures were given the same moves beforehand. The valence-band top and the gap of 1.15 eV are HSE06's by our DFT code for the crystal's own cell, whose atoms were relaxed likewise, but on a k-mesh and with its symmetry kept. That narrowed the gap by 0.01 eV.", "At each structure's end our DFT code searched for a lower electronic state, with the net spin free. The atoms were held in that search, so it can miss a state that is lower only once they have moved. For the states that count it found none more than 0.03 eV lower.", "Last, this hybrid relaxed the defect straight from each supplied structure. At 0 that gave the state that counts, whose gain on relaxing is from there. At +1 that came to no usable end.", "With r²SCAN+rVV10, VASP also relaxed the states that are stable or nearly so in a larger supercell, of 128 atoms whose images lie 16.1 Å apart, and corrected them likewise. That changed their energies by +0.01 eV at +1, +0.07 eV at 0, +0.03 eV at −1 and +0.15 eV at −2. In that cell they and the perfect crystal were last relaxed with four k-points in place of one, which by itself changed their energies by up to 0.02 eV. HSE06 wasn't run in that cell, and its energies at those charges are given the same changes. Any other charge takes the change of the nearest one that was repeated.", "As the Fermi level rises through the gap, the defect's charge goes from 0 to −1. (0/−1) lies 1.10 eV above the valence-band top and 0.04 eV below the conduction-band bottom. No positive state was found to be stable in the gap (though the crossing (+1/0) lies only 0.45 eV inside the valence band).", "Counting from the valence-band top, the study from r²SCAN+rVV10's energies, in HSE06's gap of 1.16 eV on r²SCAN's structure, has (0/−1) at 1.00 eV.", "At a charge of 0, it has 1 Se at 2.02 Å and 3 In at 2.20 to 2.25 Å, and one Se atom has moved 3.0 Å off its site. At a charge of −1, with one unpaired electron and 52% of the atoms' spin on one Se, it has 1 Se at 1.85 Å and 3 In at 2.21 to 2.25 Å, and one Se atom has moved 1.2 Å away from it.", "At a charge of −2 it can rearrange, but the best such structure that was found misses being stable by 0.46 eV where it comes nearest: it has 4 In at 2.12 to 2.29 Å, and 2 In atoms have moved 0.9 Å towards it.", "The defect's own relaxation in HSE06 gained 0.03 eV at +4, 0.06 eV at +3, 0.03 eV at +2, 0.02 eV at +1, 0.03 eV at 0, 0.02 eV at −1 and 0.04 eV at −2.", "The level (0/−1) lies so near the conduction-band bottom that the charge −1 may not be stable."], "on DD-RSH-CAM": ["Our DFT code then relaxed the perfect cell and nine of the defect's structures in DD-RSH-CAM, on the same lattice but without dispersion forces. The perfect cell's atoms moved by up to 0.01 Å, which gained 0.04 eV, and the defect's structures were given the same moves beforehand. The valence-band top and the gap of 1.45 eV are DD-RSH-CAM's by our DFT code for the crystal's own cell, whose atoms were relaxed likewise, but on a k-mesh and with its symmetry kept. That narrowed the gap by 0.03 eV. DD-RSH-CAM's share of exact exchange falls from 100% at short range to 14% at long range, which is the inverse of the crystal's electronic permittivity, and is half way between at 0.4 Å.", "At each structure's end our DFT code searched for a lower electronic state, with the net spin free. The atoms were held in that search, so it can miss a state that is lower only once they have moved. For the states that count it found none more than 0.03 eV lower.", "Last, this hybrid relaxed the defect straight from each supplied structure. At 0 that gave the state that counts, whose gain on relaxing is from there. At +1 that came to no usable end.", "With r²SCAN+rVV10, VASP also relaxed the states that are stable or nearly so in a larger supercell, of 128 atoms whose images lie 16.1 Å apart, and corrected them likewise. That changed their energies by +0.01 eV at +1, +0.07 eV at 0, +0.03 eV at −1 and +0.15 eV at −2. In that cell they and the perfect crystal were last relaxed with four k-points in place of one, which by itself changed their energies by up to 0.02 eV. DD-RSH-CAM wasn't run in that cell, and its energies at those charges are given the same changes. Any other charge takes the change of the nearest one that was repeated.", "As the Fermi level rises through the gap, the defect's charge goes from 0 to −1. (0/−1) lies 1.30 eV above the valence-band top and 0.15 eV below the conduction-band bottom. No positive state was found to be stable in the gap (though the crossing (+1/0) lies only 0.37 eV inside the valence band).", "Counting from the valence-band top, the study from r²SCAN+rVV10's energies, in HSE06's gap of 1.2 eV, has (0/−1) at 1.00 eV. That puts (0/−1) 0.15 eV below HSE06's conduction-band bottom.", "At a charge of 0, it has 1 Se at 2.02 Å and 3 In at 2.21 to 2.25 Å, and one Se atom has moved 3.0 Å off its site. At a charge of −1, with one unpaired electron and 53% of the atoms' spin on one Se, it has 1 Se at 1.86 Å and 3 In at 2.21 to 2.25 Å, and one Se atom has moved 1.2 Å away from it.", "At a charge of −2 it can rearrange, but the best such structure that was found misses being stable by 0.28 eV where it comes nearest: it has 4 In at 2.13 to 2.30 Å, and 2 In atoms have moved 0.9 Å towards it.", "The defect's own relaxation in DD-RSH-CAM gained 0.04 eV at +4, 0.07 eV at +3, 0.04 eV at +2, 0.02 eV at +1, 0.02 eV at 0, 0.01 eV at −1 and 0.03 eV at −2."]}, "run_times": ["HSE06 single point, with a search for lower states, in our DFT code (48 atoms): 303 s on 8 vCPUs (AMD EPYC).", "HSE06 relaxation, with a search for lower states, in our DFT code, 8 runs (48 to 49 atoms): 286 to 1,017 s each on 8 vCPUs (AMD EPYC, Intel Xeon).", "HSE06 band edges of the host in our DFT code, 2 runs (4 atoms): 15 to 27 s each on 16 vCPUs (AMD EPYC, Intel Xeon).", "HSE06 relaxation of the host's own cell in our DFT code (4 atoms): 19 s on 8 vCPUs (Intel Xeon).", "DD-RSH-CAM single point, with a search for lower states, in our DFT code (48 atoms): 464 s on 8 vCPUs (AMD EPYC).", "DD-RSH-CAM relaxation, with a search for lower states, in our DFT code, 8 runs (48 to 49 atoms): 611 to 2,447 s each on 8 vCPUs (AMD EPYC, Intel Xeon).", "DD-RSH-CAM band edges of the host in our DFT code, 2 runs (4 atoms): 19 to 27 s each on 16 vCPUs (AMD EPYC).", "DD-RSH-CAM relaxation of the host's own cell in our DFT code (4 atoms): 23 s on 8 vCPUs (Intel Xeon).", "HSE06 relaxation, with a search for lower states, in our DFT code, 2 runs (49 atoms): 15 to 17 s each on one H100.", "DD-RSH-CAM relaxation, with a search for lower states, in our DFT code, 2 runs (49 atoms): 21 to 24 s each on one H100.", "HSE06 single point of a reference in our DFT code (4 atoms): 16 s on 8 vCPUs (AMD EPYC).", "r²SCAN+rVV10 single point, with a search for lower states, in our DFT code, 3 runs (48 to 49 atoms): 60 to 114 s each on 8 vCPUs (AMD EPYC, AMD EPYC 9755, Intel Xeon).", "r²SCAN+rVV10 single point of a reference in our DFT code (4 atoms): 10 s on 8 vCPUs (Intel Xeon)."]}